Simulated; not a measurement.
{"formula": "Tl3Cd2I7", "space_group": "Pbam", "property": "lattice thermal conductivity", "of": {"temperature_K": 300}, "method": {"name": "harmonic phonons by finite displacements in r²SCAN+rVV10", "program": "Our DFT code for the forces and phonopy 4.13 for the interpolation, with our own scripts for the force constants and sums", "known_error": "In our tests of r²SCAN, 11 of 136 crystals with a measured structure had an imaginary mode, and in 7 crystals whose lowest mode was at 20i to 73i cm⁻¹, VASP's lay within 9 cm⁻¹ of it."}, "notes": ["Wavevectors q are in the reciprocal axes of the conventional cell.", "The vibrations are calculated without spin–orbit coupling, which can shift them with such heavy atoms.", "The remaining notes are on the crystal's structure and ground state.", "Without spin–orbit coupling, the gap in r²SCAN+rVV10 of a halide of Tl or Pb is typically about 10% too narrow.", "With spin–orbit coupling a gap in r²SCAN+rVV10 is usually too narrow, so it needn't be nearer the real one than the gap without."], "caution": "The crystal's structure or ground state is in some doubt; see the notes after the results.", "values": {"conductivity_W_per_m_K": null}, "structure": {"cell": {"a": 13.508, "b": 14.867, "c": 4.533}, "sites": [["Tl", "2a", 0, 0, 0], ["Tl", "4g", 0.1129, 0.3546, 0], ["Cd", "4h", 0.2253, 0.6051, 0.5], ["I", "2d", 0, 0.5, 0.5], ["I", "4g", 0.1513, 0.6989, 0], ["I", "4h", 0.075, 0.1802, 0.5], ["I", "4h", 0.2011, 0.9306, 0.5]], "relaxed_in": "r²SCAN+rVV10", "starting_structure": "a calculated one from the Materials Project"}, "ground_state": {"method": "r²SCAN+rVV10", "program": "our DFT code", "energy_above_hull_meV_per_atom": 12, "magnetic_order": "none"}, "notes_on_the_results": {"notes": ["No conductivity was calculated, since the Boltzmann equation needs every phonon to be real.", "There are imaginary modes at 8 of the 8 wavevectors that were calculated. The lowest calculated mode is 27i cm⁻¹ at q = (1/2, 1/2, 1/2). It has 49% of its kinetic energy on Cd and 48% on I. Cd moves furthest. So the crystal would distort at 0 K, unless zero-point motion prevents it. Heat can make such a structure stable, which harmonic phonons can't show.", "The remaining notes are on the crystal's structure and ground state.", "The ground state's band edges weren't searched for again with spin–orbit coupling, so its gap with that may be too wide."]}, "run_times": {"this_property": ["Our DFT code, r²SCAN+rVV10 single point, 106 runs: from 17 s (24 atoms, 32 k-points) to 3.7 min (48 atoms, 16 k-points) on 16 vCPUs, summing to 2.5 h.", "Our DFT code, r²SCAN DFPT permittivity and Born charges with their ground state (24 atoms, 20 k-points, further k-points of its own for the field's response): 99 s on 16 vCPUs (Intel Xeon).", "phonopy, phonon spectrum and thermal properties from given force constants (24 atoms): 7 s on 4 vCPUs (AMD EPYC).", "phonopy, phonon density of states from given force constants (24 atoms): 3 s on 4 vCPUs (AMD EPYC).", "Together these used 41 vCPU-hours."]}}